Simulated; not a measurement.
{"formula": "Ca2Pd3Zn", "space_group": "R-3m", "property": "electric field gradients and quadrupole couplings", "method": {"name": "r²SCAN", "program": "our DFT code", "known_error": "In our tests on 74 crystals, 83 quadrupole couplings of various elements lay typically 10% from the measured ones, and within 25% four times in five, though small ones can be far off."}, "notes": ["The gradients are for atoms at rest. Vzz is the tensor's principal value of largest size. A coupling is the size of eQVzz/h, for the isotope's tabulated quadrupole moment Q (Stone, IAEA, INDC(NDS)-0833, 2021).", "The gradient at Pd is what is left of large parts that cancel. In our repeats of gradients over 0.3 × 10²¹ V/m² that passed our other checks, our DFT code's and VASP's sizes differed by over a quarter at 3 of 36 sites of Pd and 12 of 55 of Pt."], "caution": "Some of these results are doubtful; see the notes after them.", "values": {"sites": {"Ca": {"Vzz_1e21_V_per_m2": -0.08, "asymmetry": 0.0, "isotope": "43Ca", "quadrupole_coupling_size_MHz": 0.081, "highest_NQR_line_MHz": 0.017}, "Pd": {"Vzz_1e21_V_per_m2": -12.3, "asymmetry": 0.71, "isotope": "105Pd", "quadrupole_coupling_size_MHz": 196, "highest_NQR_line_MHz": 54.4}, "Zn": {"Vzz_1e21_V_per_m2": -6.64, "asymmetry": 0.0, "Vzz_axis": "along c", "isotope": "67Zn", "quadrupole_coupling_size_MHz": 19.6, "highest_NQR_line_MHz": 5.88}}}, "structure": {"cell": {"a": 5.602, "c": 12.353}, "sites": [["Ca", "6c", 0, 0, 0.3724], ["Pd", "9d", 0.5, 0, 0.5], ["Zn", "3a", 0, 0, 0]], "relaxed_in": "r²SCAN", "starting_structure": "a calculated one from the Alexandria database"}, "ground_state": {"method": "r²SCAN", "program": "our DFT code", "energy_above_hull_meV_per_atom": 0, "magnetic_order": "none"}, "notes_on_the_results": {"notes": ["At Ca and Pd, a coarser mesh of k-points may change the gradient by up to a quarter, or by 0.04 × 10²¹ V/m² where it is small."]}, "run_times": {"this_property": ["Our DFT code, r²SCAN single point with electric field gradients (6 atoms, 16×16×16 k-mesh): 13 s on 16 vCPUs (AMD EPYC).", "Our DFT code, r²SCAN single point with electric field gradients (6 atoms, 12×12×12 k-mesh): 25 s on 4 vCPUs (AMD EPYC).", "Together these used 5.1 vCPU-minutes."]}}